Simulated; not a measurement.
{"formula": "KLiCeI5", "space_group": "C2/c", "property": "Bader charges", "method": {"name": "r²SCAN+U (U = 1 eV on Ce), with Bader's analysis of the density", "program": "our DFT code", "known_error": "In our tests on over 100 crystals, our DFT code's and VASP's mean charges of an element differed by 0.01 e in the median, and by about 0.3 e at most, in perchlorates, where our DFT code's match a calculation with all the electrons."}, "notes": ["Sites are numbered by element in the order of the structure's list, and are given only where an element's atoms differ by 0.05 e or more.", "A Bader charge is not an oxidation state: in a salt it's usually smaller, and in an alloy it also counts how the atoms share the space.", "Our own script averages the atoms' charges, and gives any maximum of the density on a bond between two like atoms of a non-metal or metalloid to those atoms.", "The values leave out spin–orbit coupling.", "The remaining notes are on the crystal's structure and ground state.", "In our tests on UO₂, CeO₂ and CeF₃, the gap in r²SCAN+U was about 1 to 3 eV too narrow (against the measured gaps in Chen and Kaltsoyannis, J. Phys. Chem. C 126, 11426, 2022; Lukens et al., Chemical Science, 2023; and Itoh et al., Journal of Luminescence, 2009).", "r²SCAN+U can choose the wrong magnetic order, or give one to a crystal that really has none."], "caution": "The crystal's structure or ground state is in some doubt; see the notes after the results.", "structure": {"cell": {"a": 10.016, "b": 13.738, "c": 11.451, "beta": 112.53}, "sites": [["K", "4e", 0, 0.3684, 0.25], ["Li", "4e", 0, 0.6903, 0.25], ["Ce", "4a", 0, 0, 0], ["I", "4e", 0, 0.0996, 0.25], ["I", "8f", 0.134, 0.198, 0.6285], ["I", "8f", 0.1826, 0.4281, 0.9449]], "relaxed_in": "r²SCAN+U (U = 1 eV on Ce)", "starting_structure": "a calculated one from the Alexandria database"}, "values": {"mean_charges_e": {"K": 0.87, "Li": 0.9, "Ce": 1.89, "I": -0.73}, "charges_of_unlike_sites_e": {"I1": -0.67, "I2": -0.74, "I3": -0.75}, "mean_basin_volumes_Å3": {"K": 24.9, "Li": 4.2, "Ce": 22.6, "I": 58.8}}, "ground_state": {"method": "r²SCAN+U", "program": "our DFT code", "energy_above_hull_meV_per_atom": 37, "magnetic_order": "antiferromagnetic", "kind_of_order_is_decided_in_this_method": false}, "notes_on_the_results": {"notes": ["The basins leave out 5% of the cell, where the density is under 0.001 electrons per bohr³.", "The remaining notes are on the crystal's structure and ground state.", "The competing phase LiI in space group P6_3mc has its ions in tetrahedra, and isn't the usual form, which is rock salt.", "The magnetic order is undecided, since the lowest states are too close to rank with confidence."]}, "run_times": {"this_property": ["Our DFT code, r²SCAN+U single point with Bader charges (16 atoms, 63 k-points, spin-polarised): 50 s on 16 vCPUs (AMD EPYC)."]}}